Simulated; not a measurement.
{"formula": "Ta5Mo3", "space_group": "C2/m", "property": "Bader charges", "method": {"name": "r²SCAN, with Bader's analysis of the density", "program": "our DFT code", "known_error": "In our tests on over 100 crystals, our DFT code's and VASP's mean charges of an element differed by 0.01 e in the median, and by about 0.3 e at most, in perchlorates, where our DFT code's match a calculation with all the electrons."}, "notes": ["Sites are numbered by element in the order of the structure's list, and are given only where an element's atoms differ by 0.05 e or more.", "A Bader charge is not an oxidation state: in a salt it's usually smaller, and in an alloy it also counts how the atoms share the space.", "Our own script averages the atoms' charges, and gives any maximum of the density on a bond between two like atoms of a non-metal or metalloid to those atoms.", "Electrons between the atoms, as in an electride, count as an atom's unless the density has a maximum there.", "The values leave out spin–orbit coupling."], "structure": {"cell": {"a": 10.292, "b": 3.221, "c": 9.259, "beta": 117.54}, "sites": [["Ta", "2a", 0, 0, 0], ["Ta", "4i", 0.2559, 0, 0.3725], ["Ta", "4i", 0.4957, 0, 0.2564], ["Mo", "2c", 0, 0, 0.5], ["Mo", "4i", 0.2531, 0, 0.8822]], "relaxed_in": "r²SCAN", "starting_structure": "a calculated one from the Alexandria database"}, "values": {"mean_charges_e": {"Ta": 0.31, "Mo": -0.52}, "charges_of_unlike_sites_e": {"Mo1": -0.62, "Mo2": -0.46}, "mean_basin_volumes_Å3": {"Ta": 16.6, "Mo": 17.6}}, "ground_state": {"method": "r²SCAN", "program": "our DFT code", "energy_above_hull_meV_per_atom": 14, "magnetic_order": "none"}, "notes_on_the_results": {"notes": ["The remaining notes are on the crystal's structure and ground state.", "Another structure of this formula, one from OQMD in space group P4/mmm, lies 14 meV per atom below the crystal."]}, "run_times": {"this_property": ["Our DFT code, r²SCAN single point with Bader charges (8 atoms, 675 k-points): 19 s on 16 vCPUs (Intel Xeon)."]}}